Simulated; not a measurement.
{"formula": "K2Cu2NiF6", "space_group": "C2/m", "property": "refractive index and optical absorption", "method": {"name": "r²SCAN+U by independent particles, moved to HSE06's gap, without excitons, local fields, phonons or spin–orbit coupling", "program": "dft", "known_error": "We have no test on magnets, and in our tests on 54 other crystals with direct gaps over 1.2 eV, it missed the refractive index measured below the gap by 3% on average."}, "notes": ["The onsets share the error of HSE06's gap. In our tests on 44 magnetic insulators of 3d metals, HSE06 missed the measured gap, mostly an edge of absorption, by 0.7 eV on average, and was usually too wide.", "The remaining notes are on the crystal's structure and ground state.", "In our tests on five chlorides and bromides, the gap in r²SCAN with a U was up to 1.5 eV too narrow. We have tested no fluoride, whose gap may be several eV too narrow.", "r²SCAN+U can choose the wrong magnetic order, or give one to a crystal that really has none."], "caution": "Some of these results are doubtful; see the notes after them.", "structure": {"cell": {"a": 10.683, "b": 5.723, "c": 6.282, "beta": 122.61}, "sites": [["K", "4i", 0.2224, 0, 0.6815], ["Cu", "4i", 0.4276, 0, 0.2646], ["Ni", "2a", 0, 0, 0], ["F", "4i", 0.2182, 0, 0.115], ["F", "8j", 0.0534, 0.2415, 0.2677]], "relaxed_in": "r²SCAN+U (U = 2.4 eV on Ni)", "starting_structure": "a calculated one from the Alexandria database"}, "values": {"refractive_index_at_long_wavelengths": 1.57, "electronic_permittivity": 2.48, "refractive_index_at_589_nm": 1.6, "refractive_index_at_589_nm_by_polarisation": {"along b": 1.56, "at 4° from a": 1.56, "nearly perpendicular to the ab plane": 1.68}, "birefringence_at_long_wavelengths": 0.102, "birefringence_at_589_nm": 0.124, "abbe_number": 25, "onset_of_direct_absorption_at_1_per_μm_eV": 3.63, "onset_above_band_gap_eV": 0.47, "onset_of_direct_absorption_at_10_per_μm_eV": 4.19, "direct_absorption_at_589_nm_per_μm": 0, "efficiency_of_an_ideal_solar_cell_0.5_μm_thick_by_direct_absorption_percent": 1.2}, "ground_state": {"method": "r²SCAN+U", "program": "dft", "energy_above_hull_meV_per_atom": 209, "magnetic_order": "antiferromagnetic"}, "notes_on_the_results": {"notes": ["Every transition is moved up by 1.81 eV, which makes the least direct gap 3.18 eV, as in HSE06. That is also its band gap, to within 0.02 eV.", "The transition across r²SCAN+U's least direct gap is forbidden or nearly so: its Kane energy 2|p|²/m is under 0.01 eV. No transition at that point up to 3.0 eV higher has a mean Kane energy of 1 eV.", "Direct absorption that is under 1 per μm, but can still matter in a thick piece, begins at the least direct gap of 3.18 eV.", "Some polarisation reaches 1 per μm at 3.50 eV, and at 3.69 eV all of them do, a spread of 0.19 eV. The first polarisation lies at 6° from b and the last at 24° from a, 90° apart.", "Up to 10 eV, the mean ε₂, smoothed by 0.1 eV, has peaks of 1.3 at 4.5 eV and 1.7 at 8.8 eV.", "Sunlight (AM1.5G) offers 1.2 mA/cm² above the band gap of 3.17 eV, of which a film 500 nm thick on a mirror, with no reflection at its front, absorbs 0.5. With only the radiative loss of a perfect absorber with that gap, a film's efficiency would be 1.2%. That is as uncertain as the absorption near the edge.", "The shift exceeds the gap that it corrects, so the strength of the absorption near the edge is uncertain. Where that absorption is strong, the index is uncertain too, even at long wavelengths. In a magnet one shift for all transitions is crude, and those within an ion's own shell, which colour many such crystals, are missing."]}, "run_times": {"this_property": ["HSE06 single point with band energies (22 atoms, 24 k-points, bands at 4 k-points, spin-polarised): 93 s on 16 vCPUs (Intel Xeon).", "r²SCAN+U single point with independent-particle optics (22 atoms, 128 k-points, 64-point k-mesh for the optics, 195 bands, k·p interpolation between the k-points, spin-polarised): 1.9 min on 16 vCPUs (Intel Xeon).", "r²SCAN+U single point with independent-particle optics (22 atoms, 128 k-points, 1 k-point for the optics, 39 empty bands, spin-polarised): 2.7 min on 16 vCPUs (Intel Xeon).", "Together these used 98 vCPU-minutes."]}}